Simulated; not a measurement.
{"formula": "Sb2S3", "space_group": "C2/m", "property": "electric field gradients and quadrupole couplings", "method": {"name": "r²SCAN+rVV10", "program": "dft", "known_error": "In our tests on 74 crystals, 83 quadrupole couplings of various elements lay typically 10% from the measured ones, and within 25% four times in five, though small ones can be far off."}, "notes": ["The gradients are for atoms at rest. Vzz is the tensor's principal value of largest size. A coupling is the size of eQVzz/h, for the isotope's tabulated quadrupole moment Q (Stone, IAEA, INDC(NDS)-0833, 2021). A site's number counts its element's sites in the structure's order.", "Spin–orbit coupling is left out, which can move the gradients at and beside Sb. In our tests it moved some heavy elements' by next to nothing, and Bi's in Bi₂Se₃ by over half.", "The remaining notes are on the crystal's structure and ground state.", "The gap in r²SCAN+rVV10 is typically 20 to 30% too narrow, by our tests."], "caution": "The crystal's structure or ground state is in some doubt; see the notes after the results.", "values": {"sites": {"Sb1": {"Vzz_1e21_V_per_m2": -21.7, "asymmetry": 0.07, "Vzz_axis": "towards a neighbouring S", "isotope": "121Sb", "quadrupole_coupling_size_MHz": 285, "highest_NQR_line_MHz": 85.6}, "Sb2": {"Vzz_1e21_V_per_m2": -18.3, "asymmetry": 0.4, "Vzz_axis": "at 56° to its shortest bond (to S)", "isotope": "121Sb", "quadrupole_coupling_size_MHz": 240, "highest_NQR_line_MHz": 70.1}, "S1": {"Vzz_1e21_V_per_m2": -13.1, "asymmetry": 0.6, "isotope": "33S", "quadrupole_coupling_size_MHz": 21.9, "highest_NQR_line_MHz": 11.6}, "S2": {"Vzz_1e21_V_per_m2": 8.15, "asymmetry": 0.54, "isotope": "33S", "quadrupole_coupling_size_MHz": 13.7, "highest_NQR_line_MHz": 7.17}, "S3": {"Vzz_1e21_V_per_m2": 5.12, "asymmetry": 0.68, "isotope": "33S", "quadrupole_coupling_size_MHz": 8.59, "highest_NQR_line_MHz": 4.61}}}, "structure": {"cell": {"a": 13.762, "b": 3.805, "c": 11.176, "beta": 80.95}, "sites": [["Sb", "4i", 0.1284, 0, 0.4894], ["Sb", "4i", 0.2847, 0, 0.8319], ["S", "4i", 0.1342, 0, 1.0729], ["S", "4i", 0.2925, 0, 0.3682], ["S", "4i", 0.4263, 0, 0.6556]], "relaxed_in": "r²SCAN+rVV10", "starting_structure": "a guess, made by putting other elements into a known structure and scaling its cell"}, "ground_state": {"method": "r²SCAN+rVV10", "program": "dft", "energy_above_hull_meV_per_atom": 50, "magnetic_order": "none"}, "notes_on_the_results": {"notes": ["By Löwdin's projections, Sb1's p orbital along the axis of Vzz holds 0.88 electrons, and the two across it 0.76 each on average; Sb2's p orbital along the axis of Vzz holds 0.89 electrons, and the two across it 0.74 each on average. These counts move charge from anions to cations, so they compare only between sites with like neighbours, and to about 0.03 electron. In our tests an imbalance of under 0.2 electron followed the gradient poorly.", "The remaining notes are on the crystal's structure and ground state.", "The crystal's relaxation moved far from the starting structure.", "Started from a learned potential's guess instead, DFT relaxes the crystal into another form, with space group C2/m and 26.08 Å³ per atom, which is 12 meV per atom lower.", "The crystal lies 50 meV per atom above another structure of this formula, one from the Materials Project in space group Pnma."]}, "run_times": {"this_property": ["r²SCAN+rVV10 single point with electric field gradients (10 atoms, 144 k-points): 7 s on 16 vCPUs (AMD EPYC).", "r²SCAN+rVV10 single point (10 atoms, 144 k-points): 9 s on 16 vCPUs (AMD EPYC).", "Together these used 4.3 vCPU-minutes."]}}